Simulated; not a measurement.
{"formula": "Fe3Ni3Rh2", "space_group": "Pmmm", "property": "relaxed structure and formation energy", "method": {"name": "r²SCAN", "program": "dft", "known_error": "On magnetic metals in our tests, it missed measured formation enthalpies by 0.08 eV per atom and volumes by 2% on average. Its competing phases and elements may have used any of our builds. Put on one zero, their energies agreed within 0.13 meV per atom in nine of ten, but about one magnetic run in fifty ended in another state."}, "notes": ["A learned potential took the relaxation's first steps, and DFT finished it. No distortion of lower symmetry was looked for, except any that an order of spins or orbitals brings, so the crystal may be unstable against one.", "The hull is built from a list of measured and predicted phases of these elements, in the same method. Most of those were relaxed by a learned potential and then loosely by DFT, which in a few left the potential's cell as it was.", "In our tests the cohesive energies of 22 transition metals missed by 0.4 eV per atom on average, and a compound carries its elements' errors in proportion.", "The states at the Fermi level are averaged over about 0.1 eV.", "A label such as Fe1 counts that element's sites, in the structure's order.", "The formation energy is relative to ferromagnetic bcc Fe, ferromagnetic fcc Ni and fcc Rh.", "Our list of phases has no other structure of this formula, so none was compared.", "r²SCAN puts the magnetic metals Cr, Fe and Co too low in energy beside many of their compounds, so one that has been made can seem unstable, most of all where that element is among its competing phases. In our tests, the formation energies of CoSb, Co₂P, Zr₂Co, HfCo₂, FeGe, FeSi and Cr₃Si lay about 0.1 to 0.2 eV per atom above measured ones, but those of Pt's alloys with Cr or Fe (CrPt₃, FePt, FePt₃ and Fe₃Pt) lay about as far below.", "The calculation leaves out spin–orbit coupling, which is strong on Rh, and can change or remove the moments, and with them the order and any gap.", "r²SCAN can give a metal moments that are too large, or that the real one lacks, and can choose the wrong order."], "values": {"formation_energy_eV_per_atom": -0.106, "energy_above_hull_meV_per_atom": 77, "cohesive_energy_eV_per_atom": 4.96, "band_gap_eV": 0.0, "states_at_fermi_level_per_eV_per_atom": 0.65, "unenhanced_sommerfeld_coefficient_mJ_per_K2_per_mol_of_atoms": 1.53, "density_g_per_cm3": 9.42, "volume_Å3_per_atom": 12.11, "magnetic_order": "ferromagnetic", "kind_of_order_is_decided_in_this_method": true, "net_moment_μB_per_formula_unit": 13.01, "dimensions_of_bonding": 3, "is_polar": false, "nearest_neighbours_Å": {"Ni–Ni": 2.52, "Fe–Rh": 2.54, "Fe–Ni": 2.55}, "neighbours": {"Fe1": "4 Rh at 2.56 Å, 4 Ni at 2.60 Å and 4 Fe at 2.61 Å [cuboctahedron]", "Fe2": "4 Rh at 2.54 Å and 8 Ni (4 at 2.55 and 4 at 2.61 Å) [cuboctahedron]", "Fe3": "4 Ni at 2.58 Å, 4 Rh at 2.58 Å and 4 Fe at 2.61 Å [cuboctahedron]", "Ni1": "4 Ni at 2.52 Å, 4 Rh at 2.56 Å and 4 Fe at 2.61 Å [cuboctahedron]", "Ni2": "2 Ni at 2.52 Å, 6 Fe (2 at 2.55, 2 at 2.58 and 2 at 2.60 Å) and 4 Rh at 2.61 Å [cuboctahedron]", "Rh": "6 Fe (2 at 2.54, 2 at 2.56 and 2 at 2.58 Å) and 6 Ni (2 at 2.56 and 4 at 2.61 Å) [cuboctahedron]"}, "shortest_distances_of_other_pairs_Å": {"Rh–Rh": 3.53}, "lowest_mixture_of_other_formulas": [{"formula": "FeNi3", "space_group": "Pm-3m", "share_of_atoms": 0.5, "formation_energy_eV_per_atom": -0.13, "structure_is_from": "the Materials Project"}, {"formula": "FeRh", "space_group": "Pm-3m", "share_of_atoms": 0.5, "formation_energy_eV_per_atom": -0.235, "structure_is_from": "the Materials Project"}], "energy_above_that_mixture_meV_per_atom": 77}, "structure": {"cell": {"a": 3.66, "b": 3.723, "c": 7.112}, "sites": [["Fe", "1a", 0, 0, 0], ["Fe", "1c", 0, 0, 0.5], ["Fe", "1f", 0.5, 0.5, 0], ["Ni", "1h", 0.5, 0.5, 0.5], ["Ni", "2r", 0, 0.5, 0.2557], ["Rh", "2s", 0.5, 0, 0.2519]], "relaxed_in": "r²SCAN", "before_relaxation": {"source": "a calculated one from the Alexandria database", "space_group": "Pmmm", "cell": {"a": 3.658, "b": 3.691, "c": 7.256}, "sites": [["Fe", "1a", 0, 0, 0], ["Fe", "1c", 0, 0, 0.5], ["Fe", "1f", 0.5, 0.5, 0], ["Ni", "1h", 0.5, 0.5, 0.5], ["Ni", "2r", 0, 0.5, 0.2534], ["Rh", "2s", 0.5, 0, 0.2505]]}}, "run_times": {"relaxation_and_ground_state": ["The learned potential PET-OMat, first guess at the structure, which DFT may not use (8 atoms): 8 s on 4 vCPUs (AMD EPYC).", "r²SCAN single point, 10 runs (8 atoms): from 7 s (448 k-points, light settings) to 25 s (448 k-points, spin-polarised, light settings) on 4 vCPUs (AMD EPYC), summing to 3.2 min.", "r²SCAN single point, 13 runs (spin-polarised): from 15 s to 41 s (both of those: 16 atoms, 224 k-points, light settings) on 16 vCPUs (AMD EPYC), summing to 5.4 min.", "r²SCAN relaxation, 3 runs (spin-polarised): from 13 s (8 atoms, 392 k-points, 6 steps) to 29 s (16 atoms, 196 k-points, 5 steps) on 16 vCPUs (AMD EPYC), summing to 60 s.", "r²SCAN single point with band energies (8 atoms, 900 k-points, bands at 390 k-points, spin-polarised): 20 s on 16 vCPUs (AMD EPYC).", "Together these used 2.0 vCPU-hours."]}}